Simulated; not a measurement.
{"formula": "GaAl7N8", "space_group": "Cm", "property": "quasiparticle band gap", "method": {"name": "G₀W₀ from r²SCAN, without phonons or spin–orbit coupling, but for the values that name the coupling", "program": "dft", "known_error": "In our tests on 44 semiconductors without heavy atoms, none an oxide, G₀W₀ from r²SCAN missed the measured band gap by 0.15 eV on average, and was more often too wide."}, "notes": ["Whether the gap is direct is left open, since the calculated cell is nearly 4 copies of a smaller one, whose bands it folds together.", "For the gap with spin–orbit coupling, each band edge is moved as the coupling moves it in r²SCAN.", "Excitons absorb light below this gap: by some tens of meV in a covalent semiconductor, by up to several tenths of an eV in an oxide, and by 1 to 4 eV where molecular ions or separate groups, such as NO₂⁻ or VO₄³⁻, hold them.", "The DFT code gives the quasiparticle levels, and our own scripts extrapolate them in plane waves and k-points and interpolate them onto a denser mesh of k-points."], "values": {"band_gap_eV": 5.91, "gap_type": null, "least_direct_gap_eV": null, "numerical_error_eV": 0.06, "quasiparticle_weight_at_valence_top": 0.8, "quasiparticle_weight_at_conduction_bottom": 0.83, "gap_between_the_same_states_in_r²SCAN_eV": 4.47, "gap_between_the_same_states_with_bare_exchange_eV": 12.6, "band_gap_with_spin_orbit_eV": 5.91}, "structure": {"cell": {"a": 10.018, "b": 6.231, "c": 7.364, "beta": 132.88}, "sites": [["Ga", "2a", 0, 0, 0], ["Al", "2a", 0.0854, 0, 0.6667], ["Al", "2a", 0.5012, 0, 0.0005], ["Al", "2a", 0.5827, 0, 0.666], ["Al", "4b", 0.2511, 0.2502, 0.5007], ["Al", "4b", 0.3348, 0.2494, 0.1681], ["N", "2a", 0.3109, 0, 0.0007], ["N", "2a", 0.3929, 0, 0.6667], ["N", "2a", 0.8053, 0, 1], ["N", "2a", 0.8928, 0, 0.6602], ["N", "4b", 0.0613, 0.2506, 0.5007], ["N", "4b", 0.1471, 0.2547, 0.1709]], "relaxed_in": "r²SCAN", "starting_structure": "an ordered model of a disordered alloy, made by putting other elements into a structure from the Materials Project or the Crystallography Open Database and relaxing it with the learned potential PET-OMat"}, "ground_state": {"method": "r²SCAN", "program": "dft", "energy_above_hull_meV_per_atom": 3, "band_gap_eV": 4.47, "magnetic_order": "none"}, "notes_on_the_results": {"notes": ["On 48 k-points, with the screening and the empty bands cut off at 100 eV, G₀W₀'s gap is an unconverged 5.69 eV. Extrapolating the mesh, from 24 and 48 points, changes that by −0.01 eV. Extrapolating the basis, by runs with harder PAW files and cutoffs of up to 260 eV on a coarser mesh, and by a remainder that is fitted to higher cutoffs in small cells, changes it by +0.23 eV. The numerical error is about ±0.06 eV, mostly from the basis.", "Spin–orbit coupling changes r²SCAN's gap by under 0.02 eV."]}, "run_times": {"this_property": ["G₀W₀@r²SCAN quasiparticle energies with their ground state, 4 runs (16 atoms): from 12 s (6 k-points, 419 bands, 100 eV screening cutoff) to 68 s (6 k-points, 880 bands, 165 eV screening cutoff) on 4 vCPUs, summing to 2.5 min.", "G₀W₀@r²SCAN quasiparticle energies with their ground state, 2 runs (16 atoms): 25 s (48 k-points, 419 bands, 100 eV screening cutoff) and 60 s (6 k-points, 1,672 bands, 260 eV screening cutoff) on 16 vCPUs (AMD EPYC).", "r²SCAN single point with band energies (16 atoms, 63 k-points, bands at 16 k-points): 14 s on 4 vCPUs (Intel Xeon).", "r²SCAN+SOC single point with band energies (16 atoms, 63 k-points, with a search for the band edges over many further k-points): 17 s on 16 vCPUs (AMD EPYC).", "Together these used 38 vCPU-minutes."]}}